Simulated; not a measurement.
{"subject": "Diffusion of F along the Σ9 (221)[1-10] symmetric tilt boundary of Al (fcc)", "series": ["Solutes and the host's own atoms diffusing along the Σ9 (221)[1-10] symmetric tilt boundary of Al (fcc), in which the moving element changes", "Diffusion of F along grain boundaries of Al (fcc), in which the boundary changes", "Diffusion of F along the Σ9 (221)[1-10] symmetric tilt boundary of metals, in which the host changes"], "method": "Plane-wave PAW r²SCAN, at a cutoff of 570 eV, with no spin–orbit coupling, zero-point energy, tunnelling or entropy. The periodic cell has 160 sites and one defect, 10.2 Å from its images. Its size is fixed, as are the atoms at its second boundary, 13.7 Å away. The perfect crystal's cell has 108 sites, and meshes that are about as dense. A learned potential proposed the defect's forms and the hops between them, some of several atoms at once, within about 4.5 Å of the boundary. An optimiser of ours then relaxed on r²SCAN's forces the forms that might be lowest, and the forms and saddles of the lowest routes, aiming at 0.03 eV/Å, on 4 k-points and with a Gaussian smearing of 0.25 eV. Those runs had no spin. It passed by those of the host's hops that the potential, corrected by the case's DFT results, put about 0.3 eV or more under their route's top. For some lesser hop it found only a path that stays under the route's top, and no saddle. Hops in which atoms pass from site to site in a ring round the cell were left out. Each relaxed hop was traced from end to end, in steps that move no atom by more than about 1 Å, so a short one may have no points but its ends and its top. No frequencies were calculated. Each energy is a single point on 22 k-points, with a search for lower electronic states, extrapolated from a smearing of 0.15 eV. There the program solves a few k-points and interpolates to the rest, and the search's trials take a coarser mesh. The other methods are such single points on r²SCAN's deciding structures, on 22 k-points, scaled to their own volume of Al: PBEsol (510 eV, lengths × 1.0048) and RPBE (510 eV, lengths × 1.0177). Lengths, charges and moments are r²SCAN's. A route is a chain of hops that carries F on without end, at least partly along the named direction, and its migration barrier is its highest point over that defect's lowest form. A guest and its vacancy or extra atom travel together, within about half the cell's width, so routes on which they part are left out. Each activation energy counts from the lowest state in its own cell, so where the boundary binds the mover it can have a higher one than the crystal and still carry more. An activation energy adds the cost of forming that defect from the lowest state of F in the same cell, with the host's atoms taken from or given to the perfect crystal.", "known_errors": "In random cases without a gap, a second search, twice as hard and on another potential, changed the easiest direction's value by 0.03 eV on average (2% of the mean value), and by over 0.1 eV in 4 of 32, and the other direction's by 0.02 eV on average (1% of the mean value), and by over 0.1 eV in 3 of 32. In tests, mostly of metals' grain boundaries, a new search in a cell of about twice the area changed the easiest direction's value by 0.15 eV on average (8% of the mean value), and by over 0.1 eV in 7 of 12, and the other direction's by 0.13 eV on average (6% of the mean value), and by over 0.1 eV in 3 of 11. One ordered boundary or interface at 0 K isn't a real one, which is more disordered and has many routes.", "lab_check": "This sort missed its lab check, of activation energies in metals. Differences between guests in one metal were off by 0.41 eV, or 148% of their measured size. Differences between metals' self-diffusion were off by 0.50 eV, or 54% of their measured size. Most guests' measurements are of the triple product, which includes segregation, and were compared with the route's top over the guest in the perfect crystal. The median of three of our higher-energy boundaries stood for a polycrystal. Each was taken in its easiest direction, though a real polycrystal needs the harder ones too.", "clean_boundary": {"method": "r²SCAN", "crystal": "fcc", "sigma": 9, "disorientation_deg": 38.94, "energy_J_m2": 0.585, "excess_volume_A": 0.42, "work_of_separation_J_m2": 1.55, "roomiest_hole_radius_A": 2.22, "roomiest_hole_radius_in_the_bulk_A": 2.0, "repeat_in_coincidence_cells": 1, "found_by": "A search of 1,382 trials on interatomic potentials, ranked by the learned PET-MAD, varied the grains' slide, the boundary's number of atoms and its repeat, at the crystal's composition. r²SCAN relaxed the lowest candidates, and this is the lowest of those that ended soundly, or the simplest that ties with it. Another form lies within 3% of its energy."}, "in_the_perfect_crystal": [{"defect": "F on a site", "searched": {"PET-MAD": {"starts": 5, "forms": 1}, "r²SCAN": {"forms": 1}}, "forms": [{"form": "A", "F": {"neighbours_A": {"Al": [1.94, 1.94, 1.94]}, "next_atom_beyond_those_A": 3.23, "Voronoi_volume_A3": 14.9, "from_the_nearest_Al_site_A": 1.55}, "over_the_lowest_form_eV": {"r²SCAN": 0.0}}], "lowest_form_over_the_lowest_state_of_F_here_eV": {"r²SCAN": 0.0, "PBEsol": 0.0, "RPBE": 0.0}}, {"defect": "F in place of Al, with one Al vacancy", "searched": {"PET-MAD": {"starts": 20, "forms": 9, "paths": 251}, "r²SCAN": {"forms": 3, "paths": 5, "further_tops_looked_at": 5}}, "forms": [{"form": "A", "F": {"neighbours_A": {"Al": [1.83, 1.83]}, "next_atom_beyond_those_A": 3.18, "Voronoi_volume_A3": 18.3, "from_the_nearest_Al_site_A": 1.66}, "emptiest_Al_site_before_it_was_emptied": {"neighbours_A": {"Al": [2.82, 2.82, 2.82, 2.82, 2.82, 2.82, 2.82, 2.82, 2.82, 2.82, 2.82, 2.82]}, "next_atom_beyond_those_A": 3.99, "Voronoi_volume_A3": 15.9}, "nearest_atom_to_that_site_now_A": 1.66, "F_to_that_A": 1.66, "over_the_lowest_form_eV": {"r²SCAN": 0.0}}], "lowest_form_over_the_lowest_state_of_F_here_eV": {"r²SCAN": 0.1, "PBEsol": 0.21, "RPBE": 0.05}, "main_hops": [{"hop": 1, "between_forms": ["A", "A"], "atoms_that_move_A": [["Al", 2.83]], "Al_at_the_top": {"neighbours_A": {"F": [1.89]}, "next_atom_beyond_those_A": 2.55, "Voronoi_volume_A3": 18.1}, "top_over_its_two_ends_eV": {"r²SCAN": [1.01, 1.01]}, "top_over_the_lowest_form_eV": {"r²SCAN": 1.01}}], "lowest_route_in_any_direction": {"hops_in_a_repeat": 6, "repeat_A": 2.83, "highest_hop": 1, "migration_barrier_eV": {"r²SCAN": 1.01, "PBEsol": 0.84, "RPBE": 0.87}}}, {"defect": "F as an interstitial", "searched": {"PET-MAD": {"starts": 19, "forms": 1, "paths": 5}, "r²SCAN": {"forms": 1, "paths": 1}}, "forms": [{"form": "A", "F": {"neighbours_A": {"Al": [1.99, 2.0, 2.0, 2.0]}, "next_atom_beyond_those_A": 3.3, "Voronoi_volume_A3": 11.7}, "over_the_lowest_form_eV": {"r²SCAN": 0.0}}], "lowest_form_over_the_lowest_state_of_F_here_eV": {"r²SCAN": 0.3, "PBEsol": 0.15, "RPBE": 0.28}, "main_hops": [{"hop": 1, "between_forms": ["A", "A"], "atoms_that_move_A": [["F", 2.0]], "F_at_the_top": {"neighbours_A": {"Al": [1.79, 1.79]}, "next_atom_beyond_those_A": 2.63, "Voronoi_volume_A3": 11.7}, "top_over_its_two_ends_eV": {"r²SCAN": [0.57, 0.57]}, "top_over_the_lowest_form_eV": {"r²SCAN": 0.57}}], "lowest_route_in_any_direction": {"hops_in_a_repeat": 2, "repeat_A": 2.83, "highest_hop": 1, "migration_barrier_eV": {"r²SCAN": 0.57, "PBEsol": 0.49, "RPBE": 0.43}}}], "at_the_boundary": [{"defect": "F on a site", "searched": {"PET-MAD": {"starts": 22, "forms": 6}, "r²SCAN": {"forms": 4}}, "forms": [{"form": "A", "F": {"height_A": 1.58, "neighbours_A": {"Al": [1.83, 1.85]}, "next_atom_beyond_those_A": 2.68, "Voronoi_volume_A3": 17.2, "from_the_nearest_Al_site_A": 1.61}, "over_the_lowest_form_eV": {"r²SCAN": 0.0}}, {"form": "B", "F": {"height_A": 0.35, "neighbours_A": {"Al": [1.73]}, "next_atom_beyond_those_A": 2.83, "Voronoi_volume_A3": 17.5, "from_the_nearest_Al_site_A": 0.91}, "over_the_lowest_form_eV": {"r²SCAN": 0.05}}, {"form": "C", "F": {"height_A": 1.67, "neighbours_A": {"Al": [1.85, 1.85]}, "next_atom_beyond_those_A": 2.87, "Voronoi_volume_A3": 16.6, "from_the_nearest_Al_site_A": 1.48}, "over_the_lowest_form_eV": {"r²SCAN": 0.1}}], "lowest_form_over_the_lowest_state_of_F_here_eV": {"r²SCAN": 0.11, "PBEsol": 0.14, "RPBE": 0.04}}, {"defect": "F in place of Al, with one Al vacancy", "searched": {"PET-MAD": {"starts": 148, "forms": 177, "paths": 715}, "r²SCAN": {"forms": 22, "paths": 23, "further_tops_looked_at": 39}}, "forms": [{"form": "A", "F": {"height_A": 1.38, "neighbours_A": {"Al": [1.81, 1.87]}, "next_atom_beyond_those_A": 3.19, "Voronoi_volume_A3": 19.4, "from_the_nearest_Al_site_A": 1.55}, "emptiest_Al_site_before_it_was_emptied": {"height_A": 1.24, "neighbours_A": {"Al": [2.68, 2.76, 2.76, 2.8, 2.82, 2.82, 2.82, 2.82, 2.87, 2.87]}, "next_atom_beyond_those_A": 3.53, "Voronoi_volume_A3": 17.5}, "nearest_atom_to_that_site_now_A": 1.59, "F_to_that_A": 1.59, "over_the_lowest_form_eV": {"r²SCAN": 0.0}}, {"form": "B", "F": {"height_A": 0.04, "neighbours_A": {"Al": [1.81, 1.83]}, "next_atom_beyond_those_A": 3.31, "Voronoi_volume_A3": 19.1, "from_the_nearest_Al_site_A": 1.73}, "emptiest_Al_site_before_it_was_emptied": {"height_A": 0.6, "neighbours_A": {"Al": [2.68, 2.76, 2.76, 2.79, 2.79, 2.8, 2.82, 2.82, 2.82, 2.82]}, "next_atom_beyond_those_A": 3.89, "Voronoi_volume_A3": 16.9}, "nearest_atom_to_that_site_now_A": 1.75, "F_to_that_A": 1.75, "over_the_lowest_form_eV": {"r²SCAN": 0.09}}, {"form": "C", "F": {"height_A": 0.02, "neighbours_A": {"Al": [1.79, 1.83]}, "next_atom_beyond_those_A": 3.14, "Voronoi_volume_A3": 17.4, "from_the_nearest_Al_site_A": 1.76, "Bader_charge_e": -1.03}, "emptiest_Al_site_before_it_was_emptied": {"height_A": 0.6, "neighbours_A": {"Al": [2.68, 2.76, 2.76, 2.79, 2.79, 2.8, 2.82, 2.82, 2.82, 2.82]}, "next_atom_beyond_those_A": 3.89, "Voronoi_volume_A3": 16.9}, "nearest_atom_to_that_site_now_A": 1.85, "F_to_that_A": 1.85, "host_atoms_well_off_their_sites": 2, "over_the_lowest_form_eV": {"r²SCAN": 0.17}}, {"form": "D", "F": {"height_A": 0.38, "neighbours_A": {"Al": [1.88, 1.88]}, "next_atom_beyond_those_A": 2.83, "Voronoi_volume_A3": 17.0, "from_the_nearest_Al_site_A": 0.94}, "emptiest_Al_site_before_it_was_emptied": {"height_A": 0.6, "neighbours_A": {"Al": [2.68, 2.76, 2.76, 2.79, 2.79, 2.8, 2.82, 2.82, 2.82, 2.82]}, "next_atom_beyond_those_A": 3.89, "Voronoi_volume_A3": 16.9}, "nearest_atom_to_that_site_now_A": 1.76, "F_to_that_A": 2.37, "host_atoms_well_off_their_sites": 1, "over_the_lowest_form_eV": {"r²SCAN": 0.49}}, {"form": "E", "F": {"height_A": 0.78, "neighbours_A": {"Al": [1.84, 1.86]}, "next_atom_beyond_those_A": 2.74, "Voronoi_volume_A3": 16.6, "from_the_nearest_Al_site_A": 1.19}, "emptiest_Al_site_before_it_was_emptied": {"height_A": 0.6, "neighbours_A": {"Al": [2.68, 2.76, 2.76, 2.79, 2.79, 2.8, 2.82, 2.82, 2.82, 2.82]}, "next_atom_beyond_those_A": 3.89, "Voronoi_volume_A3": 16.9}, "nearest_atom_to_that_site_now_A": 1.77, "F_to_that_A": 1.77, "host_atoms_well_off_their_sites": 3, "over_the_lowest_form_eV": {"r²SCAN": 0.51}}], "lowest_form_over_the_lowest_state_of_F_here_eV": {"r²SCAN": 0.0, "PBEsol": 0.21, "RPBE": 0.0}, "main_hops": [{"hop": 1, "between_forms": ["one that isn't listed", "D"], "atoms_that_move_A": [["F", 0.87]], "F_at_the_top": {"height_A": 0.41, "neighbours_A": {"Al": [1.8]}, "next_atom_beyond_those_A": 2.33, "Voronoi_volume_A3": 17.6}, "top_over_the_lowest_form_eV": {"r²SCAN": 0.58}}, {"hop": 2, "between_forms": ["E", "D"], "atoms_that_move_A": [["Al", 1.76], ["F", 1.05], ["Al", 0.86]], "F_at_the_top": {"height_A": 0.31, "neighbours_A": {"Al": [1.8, 1.86]}, "next_atom_beyond_those_A": 2.95, "Voronoi_volume_A3": 15.6}, "top_over_its_two_ends_eV": {"r²SCAN": [0.15, 0.17]}, "top_over_the_lowest_form_eV": {"r²SCAN": 0.67}}, {"hop": 3, "between_forms": ["one that isn't listed", "one that isn't listed"], "atoms_that_move_A": [["Al", 2.04], ["F", 1.17]], "F_at_the_top": {"height_A": 0.7, "neighbours_A": {"Al": [1.76]}, "next_atom_beyond_those_A": 2.49, "Voronoi_volume_A3": 17.7}, "top_over_the_lowest_form_eV": {"r²SCAN": 0.69}}, {"hop": 4, "between_forms": ["one that isn't listed", "C"], "atoms_that_move_A": [["F", 2.15], ["Al", 0.88]], "F_at_the_top": {"height_A": 0.33, "neighbours_A": {"Al": [1.92, 2.03, 2.1]}, "next_atom_beyond_those_A": 2.97, "Voronoi_volume_A3": 16.8}, "top_over_the_lowest_form_eV": {"r²SCAN": 0.7}}, {"hop": 5, "between_forms": ["one that isn't listed", "one that isn't listed"], "atoms_that_move_A": [["Al", 2.3], ["F", 1.17]], "F_at_the_top": {"height_A": 0.68, "neighbours_A": {"Al": [1.85, 1.9]}, "next_atom_beyond_those_A": 2.77, "Voronoi_volume_A3": 15.7}, "top_over_the_lowest_form_eV": {"r²SCAN": 0.72}}, {"hop": 6, "between_forms": ["C", "E"], "atoms_that_move_A": [["Al", 1.82], ["F", 1.37]], "F_at_the_top": {"height_A": 0.4, "neighbours_A": {"Al": [1.77]}, "next_atom_beyond_those_A": 2.16, "Voronoi_volume_A3": 16.4}, "top_over_its_two_ends_eV": {"r²SCAN": [0.6, 0.26]}, "top_over_the_lowest_form_eV": {"r²SCAN": 0.77}}], "lowest_route_along_[1-10]": {"hops_in_a_repeat": 5, "repeat_A": {"[1-10]": 2.82, "[11-4]": 0.0}, "highest_hop": 2, "migration_barrier_eV": {"r²SCAN": 0.67, "PBEsol": 0.31, "RPBE": 0.48}}, "lowest_route_along_[11-4]": {"hops_in_a_repeat": 18, "repeat_A": {"[1-10]": 0.0, "[11-4]": 8.47}, "highest_hop": 6, "migration_barrier_eV": {"r²SCAN": 0.77, "PBEsol": 0.44, "RPBE": 0.55}}}, {"defect": "F as an interstitial", "searched": {"PET-MAD": {"starts": 70, "forms": 36, "paths": 591}, "r²SCAN": {"forms": 12, "paths": 11, "further_tops_looked_at": 27}}, "forms": [{"form": "A", "F": {"height_A": 0.27, "neighbours_A": {"Al": [1.79, 1.82]}, "next_atom_beyond_those_A": 2.78, "Voronoi_volume_A3": 14.2}, "over_the_lowest_form_eV": {"r²SCAN": 0.0}}, {"form": "B", "F": {"height_A": 1.49, "neighbours_A": {"Al": [1.91, 1.95, 1.95]}, "next_atom_beyond_those_A": 2.72, "Voronoi_volume_A3": 13.2}, "over_the_lowest_form_eV": {"r²SCAN": 0.18}}, {"form": "C", "F": {"height_A": 1.01, "neighbours_A": {"Al": [1.84, 1.99, 2.01]}, "next_atom_beyond_those_A": 2.91, "Voronoi_volume_A3": 13.3}, "over_the_lowest_form_eV": {"r²SCAN": 0.33}}, {"form": "D", "F": {"height_A": 2.21, "neighbours_A": {"Al": [1.89, 2.0, 2.06]}, "next_atom_beyond_those_A": 2.88, "Voronoi_volume_A3": 13.7}, "host_atoms_well_off_their_sites": 1, "over_the_lowest_form_eV": {"r²SCAN": 0.57}}, {"form": "E", "F": {"height_A": 1.67, "neighbours_A": {"Al": [1.88, 1.96, 1.98]}, "next_atom_beyond_those_A": 2.85, "Voronoi_volume_A3": 14.0}, "host_atoms_well_off_their_sites": 1, "over_the_lowest_form_eV": {"r²SCAN": 0.57}}, {"form": "F", "F": {"height_A": 2.24, "neighbours_A": {"Al": [1.84, 1.86]}, "next_atom_beyond_those_A": 2.75, "Voronoi_volume_A3": 14.6}, "host_atoms_well_off_their_sites": 1, "over_the_lowest_form_eV": {"r²SCAN": 0.58}}], "lowest_form_over_the_lowest_state_of_F_here_eV": {"r²SCAN": 0.06, "PBEsol": 0.0, "RPBE": 0.03}, "main_hops": [{"hop": 1, "between_forms": ["A", "C"], "atoms_that_move_A": [["F", 1.65]], "F_at_the_top": {"height_A": 0.92, "neighbours_A": {"Al": [1.83, 1.88]}, "next_atom_beyond_those_A": 2.57, "Voronoi_volume_A3": 13.9}, "top_over_its_two_ends_eV": {"r²SCAN": [0.34, 0.01]}, "top_over_the_lowest_form_eV": {"r²SCAN": 0.34}}, {"hop": 2, "between_forms": ["F", "D"], "atoms_that_move_A": [["Al", 1.16]], "Al_at_the_top": {"height_A": 0.3, "neighbours_A": {"Al": [2.57, 2.62, 2.7, 2.75, 2.79, 3.07, 3.1], "F": [2.68]}, "next_atom_beyond_those_A": 3.29, "Voronoi_volume_A3": 17.7}, "top_over_its_two_ends_eV": {"r²SCAN": [0.01, 0.02]}, "top_over_the_lowest_form_eV": {"r²SCAN": 0.59}}, {"hop": 3, "between_forms": ["A", "B"], "atoms_that_move_A": [["F", 2.25]], "F_at_the_top": {"height_A": 0.86, "neighbours_A": {"Al": [1.86, 2.22, 2.24]}, "next_atom_beyond_those_A": 2.67, "Voronoi_volume_A3": 13.6}, "top": "A saddle that converged only to 0.17 eV/Å.", "top_over_its_two_ends_eV": {"r²SCAN": [0.63, 0.45]}, "top_over_the_lowest_form_eV": {"r²SCAN": 0.63}}, {"hop": 4, "between_forms": ["F", "E"], "atoms_that_move_A": [["F", 2.78], ["Al", 1.48]], "F_at_the_top": {"height_A": 1.98, "neighbours_A": {"Al": [1.87, 1.95]}, "next_atom_beyond_those_A": 2.34, "Voronoi_volume_A3": 13.4}, "top_over_its_two_ends_eV": {"r²SCAN": [0.29, 0.3]}, "top_over_the_lowest_form_eV": {"r²SCAN": 0.87}}, {"hop": 5, "between_forms": ["D", "A"], "atoms_that_move_A": [["F", 3.59], ["Al", 1.09], ["Al", 0.84]], "F_at_the_top": {"height_A": 1.39, "neighbours_A": {"Al": [1.88, 1.88, 2.19]}, "next_atom_beyond_those_A": 2.86, "Voronoi_volume_A3": 12.7}, "top_over_its_two_ends_eV": {"r²SCAN": [0.35, 0.92]}, "top_over_the_lowest_form_eV": {"r²SCAN": 0.92}}], "lowest_route_along_[1-10]": {"hops_in_a_repeat": 2, "repeat_A": {"[1-10]": 2.82, "[11-4]": 0.0}, "highest_hop": 1, "migration_barrier_eV": {"r²SCAN": 0.34, "PBEsol": 0.3, "RPBE": 0.29}}, "lowest_route_along_[11-4]": {"hops_in_a_repeat": 10, "repeat_A": {"[1-10]": 2.82, "[11-4]": 8.47}, "highest_hop": 5, "migration_barrier_eV": {"r²SCAN": 0.92, "PBEsol": 0.7, "RPBE": 0.72}}}], "result": {"in the perfect crystal": {"carried_in_r²SCAN_by": "F as an interstitial", "activation_energy_eV": {"r²SCAN": 0.86, "PBEsol": 0.64, "RPBE": 0.71}}, "along [1-10]": {"carried_in_r²SCAN_by": "F as an interstitial", "activation_energy_eV": {"r²SCAN": 0.4, "PBEsol": 0.3, "RPBE": 0.32}}, "along [11-4]": {"carried_in_r²SCAN_by": "F in place of Al, with one Al vacancy", "activation_energy_eV": {"r²SCAN": 0.77, "PBEsol": 0.65, "RPBE": 0.55}}, "segregation_energy_eV_negative_if_bound": {"r²SCAN": -0.66, "PBEsol": -0.59, "RPBE": -0.52}, "easiest_top_over_the_lowest_state_in_the_perfect_crystal_eV": {"r²SCAN": -0.26, "PBEsol": -0.28, "RPBE": -0.21}, "easiest_direction_less_the_perfect_crystal_eV": {"r²SCAN": -0.46, "PBEsol": -0.33, "RPBE": -0.4}, "agreement": "The methods agree on the sign. In r²SCAN, PBEsol and RPBE the activation energy is lower along the boundary. They span 0.13 eV, or 28% of the largest.", "with_the_segregation_energy_counted": {"about": "That difference plus the segregation energy is the change in the activation energy of the flux of F, while it's dilute and in equilibrium with the perfect crystal. A strongly bound one soon fills its sites, and then gains less.", "easiest_direction_less_the_perfect_crystal_eV": {"r²SCAN": -1.12, "PBEsol": -0.92, "RPBE": -0.92}, "agreement": "The methods agree on the sign. In r²SCAN, PBEsol and RPBE that flux has a lower activation energy along the boundary. They span 0.20 eV, or 18% of the largest."}, "log10_rates": {"about": "The common logarithm of (kT/h) exp(−E/kT), per second, with that activation energy as E. The prefactor is assumed, and entropies and correlation are left out, so it may be off by a few powers of ten.", "at_100_C": {"easiest direction": {"r²SCAN": 7.5, "PBEsol": 8.8, "RPBE": 8.6, "spread": 1.3}, "perfect crystal": {"r²SCAN": 1.3, "PBEsol": 4.2, "RPBE": 3.3, "spread": 2.9}}, "at_400_C": {"easiest direction": {"r²SCAN": 10.2, "PBEsol": 10.9, "RPBE": 10.8, "spread": 0.7}, "perfect crystal": {"r²SCAN": 6.7, "PBEsol": 8.4, "RPBE": 7.8, "spread": 1.7}}}}, "structures": {"of": "F as an interstitial, at the boundary, relaxed in r²SCAN", "cell_A": [[5.6493, 8.4739, 0.0], [-5.6493, 8.4739, 0.0], [0.0, 0.0, 27.4656]], "boundary_at_z_A": 13.73, "symbols": "Al Al Al Al Al Al Al Al Al Al Al Al Al Al Al Al Al Al Al Al Al Al Al Al Al Al Al Al Al Al Al Al Al Al Al Al Al Al Al Al Al Al Al Al Al Al Al Al Al Al Al Al Al Al Al Al Al Al Al Al Al Al Al Al Al Al Al Al Al Al Al Al Al Al Al Al Al Al Al Al Al Al Al Al Al Al Al Al Al Al Al Al Al Al Al Al Al Al Al Al Al Al Al Al Al Al Al Al Al Al Al Al Al Al Al Al Al Al Al Al Al Al Al Al Al Al Al Al Al Al Al Al Al Al Al Al Al Al Al Al Al Al Al Al Al Al Al Al Al Al Al Al Al Al Al Al Al Al Al Al F", "lowest_form_A": [[-1.41, 13.68, 0.6], [-2.82, 15.96, 1.24], [-1.41, 9.91, 1.79], [-2.82, 14.15, 25.67], [-1.41, 11.72, 26.23], [-2.82, 9.44, 26.87], [1.41, 5.2, 0.6], [0.0, 7.48, 1.24], [1.41, 1.44, 1.79], [0.0, 5.68, 25.67], [1.41, 3.25, 26.23], [0.0, 0.96, 26.87], [1.41, 13.68, 0.6], [0.0, 15.96, 1.24], [1.41, 9.91, 1.79], [0.0, 14.15, 25.67], [1.41, 11.72, 26.23], [0.0, 9.44, 26.87], [4.24, 13.68, 0.6], [2.82, 15.96, 1.24], [4.24, 9.91, 1.79], [2.82, 14.15, 25.67], [4.24, 11.72, 26.23], [2.82, 9.44, 26.87], [-2.82, 12.22, 2.5], [-1.41, 14.58, 3.23], [-2.82, 8.48, 3.83], [-1.42, 10.81, 4.51], [-2.83, 13.16, 5.18], [-1.42, 15.53, 5.84], [-2.83, 9.41, 6.5], [-1.42, 11.76, 7.17], [-2.83, 14.1, 7.83], [-1.42, 16.48, 8.5], [-2.83, 10.36, 9.14], [-1.42, 12.69, 9.84], [-2.84, 15.07, 10.45], [-1.4, 8.93, 11.08], [-2.84, 11.32, 11.84], [-1.43, 13.71, 12.46], [-2.84, 15.99, 13.12], [-1.42, 11.79, 14.34], [-2.83, 9.53, 15.2], [-1.43, 15.52, 15.53], [-2.83, 13.22, 16.27], [-1.39, 10.88, 17.03], [-2.83, 16.95, 17.58], [-1.41, 14.62, 18.27], [-2.83, 12.28, 18.96], [-1.41, 9.9, 19.64], [-2.83, 16.02, 20.28], [-1.41, 13.67, 20.95], [-2.82, 11.32, 21.61], [-1.41, 8.94, 22.28], [-2.83, 15.07, 22.95], [-1.41, 12.73, 23.63], [-2.82, 10.35, 24.23], [-1.41, 16.46, 24.96], [0.0, 3.74, 2.5], [1.41, 6.1, 3.24], [-0.0, 0.01, 3.83], [1.41, 2.34, 4.51], [-0.0, 4.68, 5.18], [1.41, 7.06, 5.84], [-0.0, 0.94, 6.5], [1.41, 3.29, 7.17], [-0.01, 5.63, 7.83], [1.4, 8.01, 8.5], [-0.02, 1.88, 9.16], [1.4, 4.22, 9.84], [-0.0, 6.58, 10.44], [1.38, 0.46, 11.09], [0.02, 2.75, 11.92], [1.41, 5.23, 12.46], [-0.01, 7.48, 13.12], [1.41, 3.31, 14.34], [-0.02, 0.99, 14.99], [1.42, 7.04, 15.53], [-0.01, 4.74, 16.25], [1.38, 2.4, 17.03], [0.0, 8.48, 17.6], [1.41, 6.14, 18.27], [-0.02, 3.8, 18.96], [1.4, 1.43, 19.64], [-0.0, 7.54, 20.28], [1.41, 5.2, 20.95], [-0.0, 2.84, 21.61], [1.41, 0.46, 22.28], [0.0, 6.59, 22.95], [1.41, 4.26, 23.63], [-0.0, 1.88, 24.23], [1.41, 7.99, 24.96], [-0.0, 12.22, 2.49], [1.41, 14.58, 3.23], [-0.0, 8.48, 3.83], [1.41, 10.81, 4.51], [-0.0, 13.16, 5.18], [1.41, 15.53, 5.84], [-0.01, 9.41, 6.5], [1.41, 11.76, 7.17], [-0.01, 14.1, 7.83], [1.4, 16.47, 8.48], [-0.0, 10.36, 9.16], [1.4, 12.67, 9.85], [-0.02, 15.05, 10.44], [1.4, 8.95, 11.19], [-0.04, 11.22, 11.93], [1.36, 13.62, 12.42], [-0.01, 15.95, 13.12], [1.41, 11.75, 14.33], [0.01, 9.47, 14.98], [1.39, 15.53, 15.59], [-0.0, 13.22, 16.24], [1.41, 10.85, 16.99], [-0.01, 16.95, 17.6], [1.41, 14.61, 18.27], [0.01, 12.28, 18.95], [1.41, 9.9, 19.61], [-0.0, 16.02, 20.28], [1.41, 13.67, 20.95], [0.0, 11.32, 21.61], [1.41, 8.94, 22.27], [-0.0, 15.07, 22.95], [1.41, 12.73, 23.63], [0.0, 10.35, 24.23], [1.41, 16.46, 24.97], [2.82, 12.22, 2.5], [4.24, 14.58, 3.24], [2.82, 8.48, 3.83], [4.24, 10.81, 4.51], [2.82, 13.16, 5.18], [4.23, 15.53, 5.84], [2.82, 9.41, 6.5], [4.23, 11.76, 7.17], [2.82, 14.1, 7.84], [4.23, 16.47, 8.48], [2.82, 10.35, 9.18], [4.22, 12.67, 9.85], [2.81, 15.07, 10.48], [4.23, 8.95, 11.19], [2.81, 11.23, 11.92], [4.26, 13.62, 12.42], [2.81, 15.73, 13.18], [4.24, 11.75, 14.33], [2.82, 9.47, 14.96], [4.24, 15.53, 15.59], [2.82, 13.2, 16.26], [4.23, 10.85, 16.99], [2.82, 16.95, 17.67], [4.23, 14.61, 18.28], [2.82, 12.27, 18.94], [4.23, 9.9, 19.62], [2.82, 16.01, 20.29], [4.23, 13.67, 20.95], [2.82, 11.32, 21.61], [4.24, 8.94, 22.28], [2.82, 15.07, 22.95], [4.24, 12.73, 23.63], [2.83, 10.35, 24.22], [4.24, 16.46, 24.97], [2.82, 0.58, 13.47]], "top_of_the_easiest_route_A": [[-1.41, 13.68, 0.6], [-2.82, 15.96, 1.24], [-1.41, 9.91, 1.79], [-2.82, 14.15, 25.67], [-1.41, 11.72, 26.23], [-2.82, 9.44, 26.87], [1.41, 5.2, 0.6], [0.0, 7.48, 1.24], [1.41, 1.44, 1.79], [0.0, 5.68, 25.67], [1.41, 3.25, 26.23], [0.0, 0.96, 26.87], [1.41, 13.68, 0.6], [0.0, 15.96, 1.24], [1.41, 9.91, 1.79], [0.0, 14.15, 25.67], [1.41, 11.72, 26.23], [0.0, 9.44, 26.87], [4.24, 13.68, 0.6], [2.82, 15.96, 1.24], [4.24, 9.91, 1.79], [2.82, 14.15, 25.67], [4.24, 11.72, 26.23], [2.82, 9.44, 26.87], [-2.83, 12.22, 2.5], [-1.42, 14.58, 3.23], [-2.84, 8.49, 3.83], [-1.43, 10.82, 4.5], [-2.84, 13.17, 5.18], [-1.44, 15.55, 5.84], [-2.85, 9.43, 6.49], [-1.45, 11.78, 7.16], [-2.87, 14.13, 7.83], [-1.46, 16.5, 8.5], [-2.87, 10.38, 9.15], [-1.44, 12.72, 9.82], [-2.87, 15.09, 10.46], [-1.45, 9.0, 11.06], [-2.87, 11.36, 11.81], [-1.42, 13.7, 12.47], [-2.78, 15.95, 13.14], [-1.38, 11.7, 14.31], [-2.79, 9.46, 15.18], [-1.36, 15.5, 15.52], [-2.78, 13.18, 16.23], [-1.36, 10.85, 17.03], [-2.78, 16.94, 17.6], [-1.37, 14.59, 18.26], [-2.8, 12.26, 18.95], [-1.38, 9.89, 19.64], [-2.8, 16.0, 20.27], [-1.39, 13.66, 20.94], [-2.8, 11.31, 21.61], [-1.39, 8.93, 22.28], [-2.81, 15.06, 22.95], [-1.4, 12.73, 23.63], [-2.81, 10.35, 24.23], [-1.4, 16.46, 24.96], [-0.0, 3.75, 2.5], [1.4, 6.11, 3.24], [-0.01, 0.02, 3.83], [1.4, 2.35, 4.51], [-0.02, 4.7, 5.19], [1.39, 7.08, 5.85], [-0.03, 0.95, 6.5], [1.38, 3.3, 7.16], [-0.04, 5.65, 7.85], [1.36, 8.03, 8.53], [-0.05, 1.91, 9.16], [1.36, 4.24, 9.83], [-0.05, 6.63, 10.5], [1.3, 0.48, 11.09], [-0.02, 2.78, 11.9], [1.43, 5.17, 12.45], [0.15, 7.35, 13.24], [1.48, 3.21, 14.3], [0.05, 0.97, 14.96], [1.5, 7.02, 15.6], [0.05, 4.72, 16.23], [1.43, 2.38, 17.03], [0.04, 8.46, 17.61], [1.45, 6.11, 18.28], [0.02, 3.79, 18.95], [1.43, 1.41, 19.63], [0.03, 7.53, 20.28], [1.43, 5.18, 20.95], [0.02, 2.84, 21.61], [1.43, 0.46, 22.28], [0.02, 6.58, 22.95], [1.42, 4.25, 23.63], [0.01, 1.87, 24.22], [1.42, 7.98, 24.96], [-0.01, 12.22, 2.49], [1.4, 14.58, 3.23], [-0.01, 8.49, 3.83], [1.4, 10.82, 4.51], [-0.02, 13.17, 5.18], [1.39, 15.55, 5.83], [-0.02, 9.43, 6.49], [1.39, 11.77, 7.17], [-0.04, 14.12, 7.82], [1.36, 16.49, 8.47], [-0.03, 10.39, 9.14], [1.38, 12.69, 9.83], [-0.06, 15.07, 10.43], [1.34, 8.96, 11.27], [-0.05, 11.29, 11.86], [1.34, 13.62, 12.41], [0.03, 15.97, 13.1], [1.44, 11.71, 14.31], [0.06, 9.42, 15.01], [1.44, 15.54, 15.6], [0.04, 13.19, 16.22], [1.45, 10.83, 16.99], [0.03, 16.94, 17.6], [1.45, 14.59, 18.27], [0.04, 12.26, 18.95], [1.44, 9.88, 19.62], [0.02, 16.01, 20.27], [1.44, 13.65, 20.95], [0.02, 11.31, 21.61], [1.43, 8.93, 22.27], [0.01, 15.06, 22.95], [1.43, 12.73, 23.63], [0.01, 10.35, 24.23], [1.42, 16.46, 24.96], [2.82, 12.22, 2.5], [4.23, 14.58, 3.24], [2.81, 8.49, 3.83], [4.22, 10.82, 4.51], [2.81, 13.17, 5.18], [4.22, 15.55, 5.84], [2.8, 9.42, 6.51], [4.2, 11.78, 7.18], [2.8, 14.12, 7.84], [4.2, 16.5, 8.47], [2.78, 10.37, 9.19], [4.2, 12.71, 9.86], [2.77, 15.09, 10.47], [4.18, 8.96, 11.2], [2.8, 11.26, 11.9], [4.25, 13.66, 12.45], [2.76, 15.69, 13.28], [4.28, 11.72, 14.31], [2.87, 9.45, 14.97], [4.29, 15.52, 15.59], [2.86, 13.2, 16.23], [4.27, 10.84, 16.98], [2.86, 16.93, 17.68], [4.27, 14.58, 18.28], [2.86, 12.26, 18.93], [4.26, 9.89, 19.62], [2.85, 16.0, 20.29], [4.26, 13.65, 20.95], [2.85, 11.31, 21.6], [4.26, 8.93, 22.27], [2.84, 15.06, 22.96], [4.25, 12.72, 23.63], [2.84, 10.35, 24.22], [4.24, 16.46, 24.96], [3.57, 0.32, 12.81]]}, "run_times": ["search for forms and paths on the learned potential PET-MAD, 42 runs (107 to 161 atoms): 2 to 3,790 s each on 8 vCPUs (AMD EPYC, AMD EPYC 9755, Intel Xeon).", "search for forms and paths on the learned potential PET-MAD, 2 runs (159 to 161 atoms): 6,771 to 10,674 s each on 16 vCPUs (AMD EPYC 9755, Intel Xeon 6975P-C).", "force constants on the learned potential PET-MAD, from which DFT's optimiser starts, 26 runs (159 to 161 atoms): 55 to 502 s each on 8 vCPUs (AMD EPYC 9755).", "r²SCAN relaxations of forms, paths and saddles in the DFT code, 35 runs (159 to 161 atoms): 8 to 187 s each on one H100.", "r²SCAN single point, with a search for lower electronic states, in the DFT code, 26 runs (159 to 161 atoms): 21 to 33 s each on one H100.", "PBEsol stresses of the perfect crystal, for its lattice, in the DFT code (1 atoms): 4 s on 16 vCPUs (AMD EPYC).", "PBEsol single point, with a search for lower electronic states, in the DFT code, 12 runs (107 to 161 atoms): 15 to 21 s each on one H100.", "RPBE stresses of the perfect crystal, for its lattice, in the DFT code (1 atoms): 4 s on 16 vCPUs (AMD EPYC).", "RPBE single point, with a search for lower electronic states, in the DFT code, 11 runs (159 to 161 atoms): 16 to 24 s each on one H100.", "r²SCAN relaxations of forms, paths and saddles in the DFT code, 10 runs (107 to 109 atoms): 70 to 325 s each on 8 vCPUs (AMD EPYC).", "r²SCAN single point, with a search for lower electronic states, in the DFT code (108 atoms): 18 s on one H200.", "PBEsol single point, with a search for lower electronic states, in the DFT code, 2 runs (107 to 108 atoms): 12 to 13 s each on one H200.", "RPBE single point, with a search for lower electronic states, in the DFT code, 3 runs (107 to 108 atoms): 12 to 16 s each on one H200.", "r²SCAN single point, with a search for lower electronic states, in the DFT code, 2 runs (107 atoms): 98 to 104 s each on 16 vCPUs (AMD EPYC).", "r²SCAN single point, with a search for lower electronic states, in the DFT code, 3 runs (108 to 109 atoms): 141 to 145 s each on 8 vCPUs (AMD EPYC).", "PBEsol single point, with a search for lower electronic states, in the DFT code, 3 runs (108 to 109 atoms): 65 to 68 s each on 8 vCPUs (AMD EPYC).", "RPBE single point, with a search for lower electronic states, in the DFT code, 3 runs (108 to 109 atoms): 78 to 82 s each on 8 vCPUs (AMD EPYC)."]}